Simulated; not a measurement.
{"formula": "CuZn3InS5", "space_group": "P1", "property": "point defect", "of": {"defect": "In on Zn's site", "site": ["Zn", "1a", 0.0033, 0.2028, 0.4015]}, "method": {"name": "r²SCAN supercell at one k-point, searched from several starting structures in PBEsol, corrected for its size, and set against HSE06's band edges", "program": "VASP 6.6.1, with our DFT code for the band edges and the permittivity, and pydefect 0.10.1 for the correction"}, "notes": ["Only the nearest neighbours are listed, so longer bonds may be left out.", "The remaining notes are on the crystal's structure and ground state.", "r²SCAN puts Cu's and Ag's filled d levels too high, so such a compound's gap is typically 0.6 to 1.1 eV too narrow, and can close."], "structure": {"cell": {"a": 6.321, "b": 6.658, "c": 10.172, "alpha": 109.11, "beta": 90.02, "gamma": 89.97}, "sites": [["Cu", "1a", 0, 0, 0], ["Cu", "1a", 0.4993, 0.8712, 0.3973], ["Zn", "1a", 0.0033, 0.2028, 0.4015], ["Zn", "1a", 0.4972, 0.265, 0.2067], ["Zn", "1a", 0.496, 0.4629, 0.5892], ["Zn", "1a", 0.4987, 0.6697, 0.0017], ["Zn", "1a", 0.9903, 0.4022, 0.7944], ["Zn", "1a", 0.9972, 0.7995, 0.598], ["In", "1a", 0.499, 0.0616, 0.7994], ["In", "1a", 0.9978, 0.5984, 0.1997], ["S", "1a", 0.3627, 0.9988, 0.0099], ["S", "1a", 0.3657, 0.4143, 0.7971], ["S", "1a", 0.3674, 0.7907, 0.5868], ["S", "1a", 0.3694, 0.1957, 0.3999], ["S", "1a", 0.3907, 0.6001, 0.2006], ["S", "1a", 0.8624, 0.88, 0.4077], ["S", "1a", 0.8675, 0.2478, 0.1984], ["S", "1a", 0.8677, 0.6714, 0.9895], ["S", "1a", 0.8672, 0.4698, 0.5974], ["S", "1a", 0.8913, 0.0678, 0.8014]], "relaxed_in": "r²SCAN", "starting_structure": "a calculated one from the Materials Project"}, "values": {"host_band_gap_eV": 2.18, "stable_charges": [1, 0], "transition_levels": [{"charges": "+1/0", "above_valence_band_eV": 2.14, "below_conduction_band_eV": 0.03, "kind": "shallow donor"}], "formation_energy_with_fermi_level_at_valence_band_top_eV": {"+1": -1.02, "0": 1.13, "-1": 3.52}, "formation_energy_with_fermi_level_in_mid_gap_eV": 0.07, "growth_for_these_energies": {"favours_the_defect": "most", "chemical_potentials_from_elements_at_0_K_eV": {"In": -0.33, "Zn": -0.89}, "in_equilibrium_with": ["the phases into which the crystal would decompose, in its place", "solid ZnS from the Materials Project", "solid InS from the Materials Project"]}, "opposite_growth": {"chemical_potentials_from_elements_at_0_K_eV": {"In": -1.27, "Zn": -1.32}, "in_equilibrium_with": ["the phases into which the crystal would decompose, in its place", "solid ZnS from the Materials Project", "solid CuInS₂ from the Materials Project", "solid Cu₂InS₃ from Alexandria"], "adds_to_formation_energy_eV": 0.51}}, "ground_state": {"method": "r²SCAN", "program": "our DFT code", "energy_above_hull_meV_per_atom": 11, "magnetic_order": "none"}, "notes_on_the_results": {"notes": ["Charges from +1 to −1 were calculated, in a supercell of 80 atoms whose images lie 12.0 Å apart. There, at one mean-value k-point, away from Γ, VASP relaxed 13 defect structures with PBEsol, and then, with r²SCAN, the best at each charge that the defect held. A relaxation stops, often at its first step in the second functional, once it is predicted to gain under 4 meV more in the first or 8 meV in the second, and that gain is counted. One that runs out of steps may have up to 50 meV left. The size correction (after Kumagai and Oba) uses a static permittivity of 8.9 to 9.6 by axis. Of three sites it is on the one that is lowest at a charge of +1, by 0.09 and 0.19 eV in PBEsol. Its other charges were started only there, and on another site its levels may differ. Of the six sites that Zn has, only three were calculated.", "Aligned by the mean electrostatic potential, HSE06's valence-band top lies 0.68 eV below r²SCAN's, and its conduction-band bottom 0.17 eV above r²SCAN's, whose gap is 1.33 eV with the supercell's settings. Unless it is said below, a deep level stays put while those edges move, so its depth changes by that edge's shift.", "The level (+1/0) is shallow: no deeper state of its electron was found by a search that began in PBEsol, and a hydrogen-like model with a calculated band mass of 0.2 free-electron masses binds it by roughly 0.032 eV. No negative state was found to be stable in the gap (though the crossing (+1/−1) lies only 0.09 eV inside the conduction band).", "At a charge of +1, it has 4 S at 2.45 to 2.48 Å, where Zn had 4 S at 2.31 to 2.36 Å.", "At a charge of −1 it or the atoms near it can rearrange, but the best such structure that was found misses being stable by 0.21 eV where it comes nearest: it has 4 S at 2.61 to 2.91 Å and 1 In at 2.91 Å, where Zn had 4 S at 2.31 to 2.36 Å, and lies 0.7 Å off the site, and one S atom has moved 0.9 Å away from the defect's site.", "These energies put the crystal 11 meV per atom above its competing phases of other formulas, which is within the functional's error, so it is taken as level with them, which narrows the chemical potentials' range or fixes them.", "With the Fermi level less than 1.02 eV above the valence-band top its energy is below zero, so it would form until it had pushed the Fermi level back."], "on_the_method": {"known_error": "This sort of defect wasn't checked systematically, but donors' levels deeper than 0.1 eV were 0.4 eV from measured ones on average, and anion vacancies' 0.6 eV; formation energies were 0.5 eV off for Schottky and Frenkel pairs, nearly all in halides, and a like calculation of neutral oxygen vacancies was 0.8 eV off."}}, "run_times": {"this_property": ["Our DFT code, r²SCAN single point (20 atoms, 24 k-points): 15 s on 4 vCPUs (AMD EPYC 9R45).", "Our DFT code, HSE06 single point (20 atoms, 36 k-points): 3.3 min on 32 vCPUs (AMD EPYC).", "Our DFT code, r²SCAN single point with band energies (20 atoms, 75 k-points, bands at 4 k-points): 21 s on 16 vCPUs (AMD EPYC).", "Our DFT code, r²SCAN DFPT Γ-point phonons, permittivity and Born charges with their ground state (20 atoms, 60 k-points, further k-points of its own for the field's response): 7.4 min on 16 vCPUs (AMD EPYC).", "pydefect, finite-size charge corrections, 19 runs: 2 to 3 s each on 4 vCPUs, summing to 47 s.", "Its runs, timed or not, include those on the perfect crystal, and any on an element, but not those behind its hull of competing phases."]}}